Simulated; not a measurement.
{"formula": "Na2HgCdF6", "space_group": "P2_1/c", "property": "electric field gradients and quadrupole couplings", "method": {"name": "r²SCAN", "program": "dft", "known_error": "These runs use's own PAW data, which differ from the ground state's."}, "notes": ["The gradients are for atoms at rest. Vzz is the tensor's principal value of largest size. A coupling is the size of eQVzz/h, for the isotope's tabulated quadrupole moment Q (Stone, IAEA, INDC(NDS)-0833, 2021). A site's number counts its element's sites in the structure's order.", "Spin–orbit coupling is left out, which can move the gradients at and beside Hg. In our tests it moved some heavy elements' by next to nothing, and Bi's in Bi₂Se₃ by over half.", "We haven't compared a gradient at Hg with measurement, so the known error doesn't cover it.", "The remaining notes are on the crystal's structure and ground state.", "The gap of a halide in r²SCAN is typically 25 to 35% too narrow, by our tests."], "caution": "Some of these results are doubtful; see the notes after them.", "values": {"sites": {"Na": {"Vzz_1e21_V_per_m2": -1.06, "asymmetry": 0.51, "isotope": "23Na", "quadrupole_coupling_size_MHz": 2.67, "highest_NQR_line_MHz": 1.39}, "Hg": {"Vzz_1e21_V_per_m2": 15.9, "asymmetry": 0.85, "Vzz_axis": "at 79° to its shortest bond (to F)", "isotope": "201Hg", "quadrupole_coupling_size_MHz": 149, "highest_NQR_line_MHz": 82.7}, "Cd": {"Vzz_1e21_V_per_m2": 2.73, "asymmetry": 0.76}, "F1": {"Vzz_1e21_V_per_m2": 9.42, "asymmetry": 0.22}, "F2": {"Vzz_1e21_V_per_m2": 7.1, "asymmetry": 0.28}, "F3": {"Vzz_1e21_V_per_m2": 5.94, "asymmetry": 0.3}}}, "structure": {"cell": {"a": 5.754, "b": 5.989, "c": 10.017, "beta": 123.9}, "sites": [["Na", "4e", 0.2218, 0.0523, 0.7275], ["Hg", "2a", 0, 0, 0], ["Cd", "2d", 0.5, 0, 0.5], ["F", "4e", 0.1231, 0.1719, 0.4546], ["F", "4e", 0.219, 0.699, 0.4006], ["F", "4e", 0.4009, 0.0956, 0.2595]], "relaxed_in": "r²SCAN", "starting_structure": "a calculated one from the Alexandria database"}, "ground_state": {"method": "r²SCAN", "program": "dft", "energy_above_hull_meV_per_atom": 31, "magnetic_order": "none"}, "notes_on_the_results": {"notes": ["Where the asymmetry is near 1, Vzz's sign and axis say little."]}, "run_times": {"this_property": ["r²SCAN single point with electric field gradients (20 atoms, 140 k-points): 43 s on 4 vCPUs (Intel Xeon)."]}}